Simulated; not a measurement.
{"formula": "Sc4MgRh5", "space_group": "P4/mmm", "property": "electric field gradients and quadrupole couplings", "method": {"name": "r²SCAN", "program": "dft", "known_error": "In our tests on 74 crystals, 83 quadrupole couplings of various elements lay typically 10% from the measured ones, and within 25% four times in five, though small ones can be far off."}, "notes": ["The gradients are for atoms at rest. Vzz is the tensor's principal value of largest size. A coupling is the size of eQVzz/h, for the isotope's tabulated quadrupole moment Q (Stone, IAEA, INDC(NDS)-0833, 2021). A site's number counts its element's sites in the structure's order."], "caution": "Some of these results are doubtful; see the notes after them.", "structure": {"cell": {"a": 3.192, "c": 15.858}, "sites": [["Sc", "2g", 0, 0, 0.1933], ["Sc", "2g", 0, 0, 0.3978], ["Mg", "1a", 0, 0, 0], ["Rh", "1d", 0.5, 0.5, 0.5], ["Rh", "2h", 0.5, 0.5, 0.0981], ["Rh", "2h", 0.5, 0.5, 0.2982]], "relaxed_in": "r²SCAN", "starting_structure": "a calculated one from the Open Quantum Materials Database"}, "values": {"sites": {"Sc1": {"Vzz_1e21_V_per_m2": 0.15, "asymmetry": 0.0, "Vzz_axis": "along c", "isotope": "45Sc", "quadrupole_coupling_size_MHz": 0.824, "highest_NQR_line_MHz": 0.177}, "Sc2": {"Vzz_1e21_V_per_m2": -0.09, "asymmetry": 0.0, "Vzz_axis": "along c", "isotope": "45Sc", "quadrupole_coupling_size_MHz": 0.471, "highest_NQR_line_MHz": 0.101}, "Mg": {"Vzz_1e21_V_per_m2": -0.07, "asymmetry": 0.0, "isotope": "25Mg", "quadrupole_coupling_size_MHz": 0.336, "highest_NQR_line_MHz": 0.101}, "Rh1": {"Vzz_1e21_V_per_m2": null}, "Rh2": {"Vzz_1e21_V_per_m2": -0.58, "asymmetry": 0.0}, "Rh3": {"Vzz_1e21_V_per_m2": null}}}, "ground_state": {"method": "r²SCAN", "program": "dft", "energy_above_hull_meV_per_atom": 9, "magnetic_order": "none"}, "notes_on_the_results": {"notes": ["In 10²¹ V/m², Vzz comes out as −0.01 (asymmetry 0.00) at Rh1 and −0.12 (asymmetry 0.00) at Rh3. That isn't given as a value, since it changes much with the k-points.", "At Sc2, a coarser mesh of k-points changes the gradient by 16%.", "At Mg and Rh2, a coarser mesh of k-points may change the gradient by up to a quarter, or by 0.04 × 10²¹ V/m² where it is small."]}, "run_times": {"this_property": ["r²SCAN single point with electric field gradients (10 atoms, 2,592 k-points): 16 s on 16 vCPUs (AMD EPYC).", "r²SCAN single point with electric field gradients (10 atoms, 1,176 k-points): 30 s on 4 vCPUs (AMD EPYC).", "Together these used 6.3 vCPU-minutes."]}}